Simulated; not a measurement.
{"formula": "Rh2AuBi2", "space_group": "P4/mbm", "property": "electric field gradients and quadrupole couplings", "method": {"name": "r²SCAN", "program": "dft", "known_error": "These runs use's own PAW data, which differ from the ground state's."}, "notes": ["Spin–orbit coupling is left out, which can move the gradients at and beside Au and Bi. In our tests it moved some heavy elements' by next to nothing, and Bi's in Bi₂Se₃ by over half."], "caution": "Some of these results are doubtful; see the notes after them.", "structure": {"cell": {"a": 7.391, "c": 3.627}, "sites": [["Rh", "4g", 0.1401, 0.6401, 0], ["Au", "2a", 0, 0, 0], ["Bi", "4h", 0.3403, 0.8403, 0.5]], "relaxed_in": "r²SCAN", "starting_structure": "a calculated one from the Alexandria database"}, "values": {"sites": {"Rh": {"Vzz_1e21_V_per_m2": -1.76, "asymmetry": 0.56}, "Au": {"Vzz_1e21_V_per_m2": 19.6, "asymmetry": 0.0, "isotope": "197Au", "quadrupole_coupling_size_MHz": 260, "highest_NQR_line_MHz": 130}, "Bi": {"Vzz_1e21_V_per_m2": 30.3, "asymmetry": 0.53, "Vzz_axis": "at right angles to c", "isotope": "209Bi", "quadrupole_coupling_size_MHz": 309, "highest_NQR_line_MHz": 50.3}}}, "ground_state": {"method": "r²SCAN", "program": "dft", "energy_above_hull_meV_per_atom": 157, "magnetic_order": "none"}, "notes_on_the_results": {"notes": ["The gradients are for atoms at rest. Vzz is the tensor's principal value of largest size. A coupling is the size of eQVzz/h, for the isotope's tabulated quadrupole moment Q (Stone, IAEA, INDC(NDS)-0833, 2021, and for Bi arXiv:2503.19488).", "By Löwdin's projections in the DFT code, Bi's p orbital along the axis of Vzz holds 1.02 electrons, and the two across it 1.04 each on average. These counts move charge from anions to cations, so they compare only between sites with like neighbours, and to about 0.03 electron. In our tests an imbalance of under 0.2 electron followed the gradient poorly.", "The gradient at Au is less sure than the known error says. Those of linear gold(I) were 11 to 38% too small, and those of square-planar gold(III) up to 1.9 mm/s off, most of all where the measured one is near zero.", "At Rh and Au, a coarser mesh of k-points may change the gradient by up to a quarter, or by 0.04 × 10²¹ V/m² where it is small."]}, "run_times": {"this_property": ["r²SCAN single point with electric field gradients (10 atoms, 1,920 k-points): 56 s on 4 vCPUs (Intel Xeon).", "r²SCAN single point with electric field gradients on a coarser k-mesh as a check (10 atoms, 864 k-points): 62 s on 4 vCPUs (Intel Xeon).", "r²SCAN single point (10 atoms, 448 k-points): 37 s on 4 vCPUs (Intel Xeon).", "Together these used 10 vCPU-minutes."]}}